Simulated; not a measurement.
{"formula": "Ca2MgZn4In3", "space_group": "P-4m2", "property": "electric field gradients and quadrupole couplings", "method": {"name": "r²SCAN", "program": "dft", "known_error": "In our tests on 74 crystals, 83 quadrupole couplings of various elements lay typically 10% from the measured ones, and within 25% four times in five, though small ones can be far off."}, "notes": ["Spin–orbit coupling is left out, which can move the gradients at and beside In. In our tests it moved some heavy elements' by next to nothing, and Bi's in Bi₂Se₃ by over half."], "caution": "Some of these results are doubtful; see the notes after them.", "values": {"sites": null}, "structure": {"cell": {"a": 4.381, "c": 11.673}, "sites": [["Ca", "2g", 0, 0.5, 0.2541], ["Mg", "1a", 0, 0, 0], ["Zn", "1c", 0.5, 0.5, 0.5], ["Zn", "1d", 0, 0, 0.5], ["Zn", "2g", 0, 0.5, 0.8587], ["In", "1b", 0.5, 0.5, 0], ["In", "2g", 0, 0.5, 0.6359]], "relaxed_in": "r²SCAN", "starting_structure": "a calculated one from the Alexandria database"}, "ground_state": {"method": "r²SCAN", "program": "dft", "energy_above_hull_meV_per_atom": 97, "magnetic_order": "none"}, "notes_on_the_results": {"notes": ["The gradients are for atoms at rest. Vzz is the tensor's principal value of largest size, in 10²¹ V/m², and η its asymmetry. C_Q is the size of eQVzz/h, for ¹¹⁵In, which has spin 9/2 and Q = +772 mb (Stone, IAEA, INDC(NDS)-0833, 2021). A site's number counts its element's sites in the structure's order. None is given as a value, since a gradient at In didn't settle.", "The gradient at In1 didn't settle, since its Vzz of about −0.90 changes by 0.26 on a coarser mesh of k-points.", "At In2, Vzz = −2.95 along c (towards a neighbouring Zn) and η = 0.27, so ¹¹⁵In has C_Q = 55.1 MHz and its highest NQR line at 9.13 MHz. A coarser mesh of k-points changes it by 17%.", "By Löwdin's projections, In2's p orbital along the axis of Vzz holds 1.09 electrons, and the two across it 1.05 each on average. These counts move charge from anions to cations, so they compare only between sites with like neighbours, and to about 0.03 electron. In our tests an imbalance of under 0.2 electron followed the gradient poorly.", "Vzz at other sites: Ca +1.12, Mg −0.28, Zn1 −1.93, Zn2 −1.56, Zn3 +1.82 (with η = 0.95, so of unsure sign).", "At another element's site that isn't called unsure, a coarser mesh of k-points may change the gradient by up to a quarter, or by 0.04 × 10²¹ V/m² where it is small."]}, "run_times": {"this_property": ["r²SCAN single point with electric field gradients, 2 runs (10 atoms): 16 s (864 k-points) and 26 s (1,690 k-points) on 16 vCPUs (AMD EPYC).", "r²SCAN single point (10 atoms, 384 k-points): 44 s on 4 vCPUs (Intel Xeon).", "Together these used 14 vCPU-minutes."]}}